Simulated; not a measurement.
{"formula": "Rb2CuMnI6", "space_group": "Cm", "property": "relaxed structure and formation energy", "method": {"name": "r²SCAN+U+rVV10 (U = 1.7 eV on Mn)", "program": "dft", "known_error": "On oxides and halides with a U in our tests, it missed measured formation enthalpies by 0.03 eV per atom and volumes by 2% on average. Its competing phases and elements may have used any of our builds. Put on one zero, their energies agreed within 0.13 meV per atom in nine of ten, but about one magnetic run in fifty ended in another state."}, "notes": ["A learned potential took the relaxation's first steps, and DFT finished it. No distortion of lower symmetry was looked for, except any that an order of spins or orbitals brings, so the crystal may be unstable against one.", "The values with spin–orbit coupling rest on a further run, with no atom moved and the spins started along c. All the others leave it out.", "The hull is built from a list of measured and predicted phases of these elements, in the same method. Most of those were relaxed by a learned potential and then loosely by DFT, which in a few left the potential's cell as it was.", "The energies of the metals with a U, and of O₂, F₂ and Cl₂, each have a shift that is fitted to measured formation enthalpies.", "A label such as Rb1 counts that element's sites, in the structure's order.", "The formation energy is relative to bcc Rb, fcc Cu, Mn's fitted energy and solid I₂.", "Our list of phases has no other structure of this formula, so none was compared.", "r²SCAN binds monovalent Cu in halides too weakly against divalent Cu and the metal, by 0.3 to 0.5 eV for each Cu atom in our tests against measurement. So it makes the real CuCl, CuBr and CuI unstable, and halides with less Cu too stable.", "r²SCAN+U+rVV10 can choose the wrong magnetic order, or give one to a crystal that really has none."], "caution": "Some of these results are doubtful; see the notes after them.", "values": {"formation_energy_eV_per_atom": -0.942, "energy_above_hull_meV_per_atom": 58, "band_gap_eV": 0.0, "states_at_fermi_level_per_eV_per_atom": 0.1, "unenhanced_sommerfeld_coefficient_mJ_per_K2_per_mol_of_atoms": 0.22, "density_g_per_cm3": 4.62, "volume_Å3_per_atom": 37.73, "magnetic_order": "ferromagnetic", "kind_of_order_is_decided_in_this_method": false, "net_moment_μB_per_formula_unit": 4.0, "formation_energy_with_spin_orbit_eV_per_atom": -0.932, "band_gap_with_spin_orbit_eV": 0.0, "states_at_fermi_level_with_spin_orbit_per_eV_per_atom": 0.12, "dimensions_of_bonding": 3, "is_polar": true, "nearest_neighbours_Å": {"Cu–I": 2.53, "Mn–I": 2.71, "Rb–I": 3.64}, "neighbours": {"Rb1": "11 I at 3.69 to 4.47 Å [1 more I at 5.15 Å]", "Rb2": "9 I (1 at 3.64, 4 at 3.78 and 4 at 4.06 Å) [2 more I at 4.50 Å]", "Cu": "4 I (1 at 2.53, 1 at 2.54 and 2 at 2.66 Å) [CuI₄, with angles of 101, 104, 107 and 138°]", "Mn": "6 I at 2.71 to 3.27 Å [MnI₆ octahedron, uneven bonds, angles 83 to 97°]", "I1 and I2": "1 Cu at 2.53 to 2.54 Å, 1 Mn at 2.92 to 3.27 Å and 3 Rb at 3.64 to 4.07 Å", "I3": "1 Cu at 2.66 Å, 1 Mn at 2.86 Å (Cu–I–Mn 157°) and 4 Rb at 3.78 to 4.47 Å", "I4": "1 Mn at 2.71 Å and 3 Rb (1 at 3.78, 1 at 3.82 and 1 at 4.02 Å)"}, "lowest_mixture_of_other_formulas": [{"formula": "Rb2MnI4", "space_group": "P2_1", "share_of_atoms": 0.583, "formation_energy_eV_per_atom": -1.347, "structure_is_by_analogy": true}, {"formula": "Cu3I4", "space_group": "P-43m", "share_of_atoms": 0.233, "formation_energy_eV_per_atom": -0.217, "structure_is_from": "OQMD"}, {"formula": "RbI3", "space_group": "Pnma", "share_of_atoms": 0.133, "formation_energy_eV_per_atom": -0.905, "structure_is_from": "the Materials Project"}, {"formula": "MnI2", "space_group": "P-3m1", "share_of_atoms": 0.05, "formation_energy_eV_per_atom": -0.848, "structure_is_from": "the Materials Project"}], "energy_above_that_mixture_meV_per_atom": 58}, "structure": {"cell": {"a": 13.264, "b": 8.042, "c": 8.823, "beta": 126.69}, "sites": [["Rb", "2a", 0, 0, 0], ["Rb", "2a", 0.4928, 0, 0.5278], ["Cu", "2a", 0.2333, 0, 0.6482], ["Mn", "2a", 0.7654, 0, 0.2692], ["I", "2a", 0.0265, 0, 0.6063], ["I", "2a", 0.4663, 0, 0.915], ["I", "4b", 0.2029, 0.2655, 0.4448], ["I", "4b", 0.2893, 0.2553, 0.0814]], "relaxed_in": "r²SCAN+U+rVV10 (U = 1.7 eV on Mn)", "before_relaxation": {"source": "a calculated one from the Alexandria database", "space_group": "Cm", "cell": {"a": 13.252, "b": 8.019, "c": 9.346, "beta": 122.5}, "sites": [["Rb", "2a", 0, 0, 0], ["Rb", "2a", 0.4673, 0, 0.5049], ["Cu", "2a", 0.2134, 0, 0.6121], ["Mn", "2a", 0.7739, 0, 0.2941], ["I", "2a", 0.0123, 0, 0.5935], ["I", "2a", 0.4251, 0, 0.8664], ["I", "4b", 0.1808, 0.2678, 0.4103], ["I", "4b", 0.2881, 0.2647, 0.1046]]}}, "notes_on_the_results": {"notes": ["The states at the Fermi level are averaged over about 0.1 eV. Its bands overlap so little that this average may be what gives it most of them, so they and the Sommerfeld coefficient are only rough.", "The crystal's relaxation moved far from the starting structure.", "Through its 4 I, Cu shares corners with 4 Mn. Through its 6 I, Mn shares corners with 4 Cu. That count leaves out Rb.", "The magnetic order is undecided, since the lowest states are too close to rank with confidence.", "Occupations of the d shells' natural orbitals, out of 1 for each spin, with U = 1.7 eV on Mn: Mn, majority 1.00 × 3, 0.99, 0.93 and minority 0.17, 0.10, 0.04, 0.03 × 2.", "The electrons with a U may settle in several states, and this is the lowest that a search found in this cell.", "Any gap is under 0.05 eV, as the valence and conduction bands touch or nearly do.", "With spin–orbit coupling it has no gap, as the valence and conduction bands, of both spins together, overlap by at least 0.05 eV. Without it there is none, as they overlap by at least 0.02 eV. The two overlaps come from different k-points, so a change in them needn't all be the coupling's.", "The crystal comes out as a metal with its U, which suits insulators: a U favours moments, and an order of charges or orbitals that would open a gap can be missed."]}, "run_times": {"relaxation_and_ground_state": ["The learned potential PET-OMat, first guess at the structure, which DFT may not use (10 atoms): 9 s on 4 vCPUs (AMD EPYC).", "r²SCAN+U+rVV10 single point, 4 runs (10 atoms, spin-polarised): from 25 s (16 k-points, light settings) to 48 s (24 k-points) on 4 vCPUs (Intel Xeon), summing to 2.5 min.", "r²SCAN+U+rVV10 single point, 24 runs (spin-polarised, light settings): from 9 s (10 atoms, 60 k-points) to 39 s (20 atoms, 24 k-points) on 16 vCPUs, summing to 10 min.", "r²SCAN+U+rVV10 search for the lowest filling of the orbitals, 2 runs (10 atoms, 9 k-points, spin-polarised, light settings): 53 to 63 s each on 4 vCPUs (Intel Xeon).", "r²SCAN+U+rVV10 relaxation, 6 runs (spin-polarised): from 70 s (10 atoms, 48 k-points, 8 steps) to 4.7 min (20 atoms, 120 k-points, 5 steps) on 16 vCPUs (Intel Xeon), summing to 13 min.", "r²SCAN+U+rVV10 single point with band energies, 4 runs (10 atoms, 240 k-points, spin-polarised): from 55 s (bands at 14 k-points) to 1.8 min (bands at 179 k-points) on 16 vCPUs (Intel Xeon), summing to 5.1 min.", "r²SCAN+U+rVV10 single point with density of states (10 atoms, 60 k-points, 480-point k-mesh for the density of states, spin-polarised): 67 s on 16 vCPUs (Intel Xeon).", "r²SCAN+U+rVV10+SOC single point with density of states (10 atoms, 60 k-points, 480-point k-mesh for the density of states): 2.7 min on 16 vCPUs (Intel Xeon).", "r²SCAN+U+rVV10+SOC single point with band energies (10 atoms, 60 k-points, bands at 16 k-points): 70 s on 16 vCPUs (Intel Xeon).", "Together these used 9.3 vCPU-hours."]}}